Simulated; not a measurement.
{"formula": "Hg4Te2SeS", "space_group": "I-42m", "property": "Seebeck coefficient against doping and temperature", "of": {"carriers": "holes"}, "method": {"name": "Boltzmann equation at a constant relaxation time, on r²SCAN's bands with spin–orbit coupling and without rVV10", "program": "The DFT code and BoltzTraP2 26.3.1", "known_error": "In our tests on six undoped semimetals at 300 K, it had the wrong sign in four, and missed the measured coefficients by 9 to 177 μV/K. In later tests with the DFT code on ScAs and WSi₂, whose bands overlap by over 1 eV, it had the right signs, and missed their small coefficients by up to 7 μV/K. In our tests on 18 doped crystals with gaps under 1 eV in r²SCAN, it missed 76 measured coefficients by 24 μV/K in the median, and nine in ten by under 100."}, "notes": ["BoltzTraP2 interpolated the bands from 191 k-points that symmetry leaves distinct, and misses further points near the edges by about 1 meV.", "The undoped values hang on the gap, and the coefficient above all on the assumption that electrons and holes have the same relaxation time.", "Each mass is that of one parabolic band with as many holes and the same conductivity or Seebeck coefficient. Those are of the holes alone, and count the undoped crystal's own among them.", "The values without an axis are for grains of all orientations side by side.", "While one sign of carrier conducts, the coefficient depends on how the relaxation time changes with energy, and not on its length. The second set of values has scattering in proportion to the density of states, which in doped crystals missed measurements by more, nearly always falling short, and sometimes had the wrong sign.", "Doping only moves the Fermi level in the static crystal's bands, which is crude at 10²¹ per cm³. Phonon drag and polarons are left out, and whether the crystal can be so doped or so heated isn't calculated."], "caution": "Some of these results are doubtful; see the notes after them.", "structure": {"cell": {"a": 6.289, "c": 12.491}, "sites": [["Hg", "8i", 0.2425, 0.2425, 0.386], ["Te", "4d", 0, 0.5, 0.25], ["Se", "2a", 0, 0, 0], ["S", "2b", 0, 0, 0.5]], "relaxed_in": "r²SCAN+rVV10", "starting_structure": "a calculated one from the Alexandria database"}, "values": {"net_doping_per_cm3": [1e+18, 1e+19, 1e+20, 1e+21], "seebeck_coefficient_microvolt_per_K": {"300 K": [-25, 131, 103, 37], "600 K": [-40, 17, 160, 75], "900 K": [-37, -10, 158, 107]}, "seebeck_coefficient_with_scattering_by_density_of_states_microvolt_per_K": {"300 K": [-129, -92, 48, -1], "600 K": [-109, -120, -25, 14], "900 K": [-93, -100, -95, 23]}, "seebeck_coefficient_by_axis_microvolt_per_K": {"a": {"300 K": [-45, 130, 109, 38], "600 K": [-41, 16, 165, 76], "900 K": [-33, -6, 164, 110]}, "c": {"300 K": [12, 131, 91, 36], "600 K": [-38, 19, 148, 71], "900 K": [-45, -19, 146, 100]}}, "conductivity_over_relaxation_time_1e18_per_ohm_m_s": {"300 K": [0.64, 0.78, 4.5, 36], "600 K": [2.0, 1.9, 4.5, 35], "900 K": [3.7, 3.6, 5.0, 34]}, "conductivity_over_relaxation_time_by_axis_1e18_per_ohm_m_s": {"a": {"300 K": [0.63, 0.7, 4.5, 38], "600 K": [2.0, 1.9, 4.6, 37], "900 K": [3.8, 3.6, 5.2, 36]}, "c": {"300 K": [0.65, 0.93, 4.3, 31], "600 K": [1.9, 1.8, 4.3, 31], "900 K": [3.6, 3.4, 4.7, 29]}}, "undoped_seebeck_coefficient_microvolt_per_K": {"300 K": -50, "600 K": -46, "900 K": -40}, "undoped_seebeck_coefficient_with_scattering_by_density_of_states_microvolt_per_K": {"300 K": -128, "600 K": -108, "900 K": -93}, "undoped_seebeck_coefficient_by_axis_microvolt_per_K": {"a": {"300 K": -68, "600 K": -47, "900 K": -36}, "c": {"300 K": -15, "600 K": -45, "900 K": -47}}, "undoped_conductivity_over_relaxation_time_1e18_per_ohm_m_s": {"300 K": 0.66, "600 K": 2.0, "900 K": 3.7}, "undoped_conductivity_over_relaxation_time_by_axis_1e18_per_ohm_m_s": {"a": {"300 K": 0.66, "600 K": 2.1, "900 K": 3.8}, "c": {"300 K": 0.66, "600 K": 1.9, "900 K": 3.6}}, "undoped_carriers_of_each_sign_per_cm3": {"300 K": 2.9e+18, "600 K": 1e+19, "900 K": 2.1e+19}, "fermi_level_below_the_valence_band_top_eV": {"300 K": [-0.02, 0.01, 0.1, 0.37], "600 K": [-0.06, -0.04, 0.08, 0.36], "900 K": [-0.11, -0.09, 0.03, 0.33]}, "conductivity_mass_in_electron_masses": {"300 K": [0.46, 0.49, 0.63, 0.79], "600 K": [0.6, 0.61, 0.66, 0.8], "900 K": [0.68, 0.68, 0.7, 0.83]}, "seebeck_mass_in_electron_masses": {"300 K": [0.58, 0.62, 0.81, 1.3], "600 K": [0.78, 0.79, 0.87, 1.3], "900 K": [0.92, 0.93, 0.97, 1.3]}, "highest_power_factor_over_relaxation_time_1e10_W_per_m_K2_s": {"300 K": 5.0, "600 K": 20, "900 K": 39}, "doping_at_that_power_factor_per_cm3": {"300 K": 1e+21, "600 K": 1e+21, "900 K": 1e+21}, "seebeck_coefficient_at_that_power_factor_microvolt_per_K": {"300 K": 37, "600 K": 75, "900 K": 107}, "with_a_coefficient_of_at_least_100_microvolt_per_K": {"highest_power_factor_over_relaxation_time_1e10_W_per_m_K2_s": {"300 K": 4.8, "600 K": 16}, "doping_at_that_power_factor_per_cm3": {"300 K": 1e+20, "600 K": 4e+20}, "seebeck_coefficient_at_that_power_factor_microvolt_per_K": {"300 K": 102, "600 K": 100}}, "gap_of_these_bands_eV": 0.01}, "ground_state": {"method": "r²SCAN+rVV10", "program": "dft", "energy_above_hull_meV_per_atom": 37, "magnetic_order": "none"}, "notes_on_the_results": {"notes": ["The undoped crystal's own electrons and holes change the coefficient by 10 μV/K or more up to 10¹⁹ per cm³ at 300 K, up to 10²⁰ at 600 K and up to 10²⁰ at 900 K, and the second set's often at heavier doping and lower temperature too. Those values, of which some even have their sign reversed, hang on the gap, and on giving electrons and holes the same relaxation time. r²SCAN usually makes a gap too narrow. HSE06 gives these bands no gap.", "The bands have a gap of 0.01 eV, against a gap or overlap of under 0.05 eV without spin–orbit coupling. A narrow gap or an overlap can change much with the method, and these results with it.", "Within 0.3 eV of their top, the valence bands have maxima at a point near k = (0, 0, 0.11) (2 valleys). Here k is in the reciprocal axes of the conventional cell. Valleys with a barrier of under 15 meV between them count as one.", "If the real crystal has a gap, even HSE06 may leave it too narrow or closed, since the structure was relaxed without one, which can move the bonds that set it.", "The highest power factor is sought among the dopings of 10¹⁷ to 10²¹ per cm³ that give the coefficient the carriers' own sign, and leave the Fermi level within 0.5 eV of the gap. At 300, 600 and 900 K it is still rising at one of those limits. At 300 and 600 K its coefficient is under 100 μV/K in size, so the carriers' own conduction of heat would leave a poor thermoelectric.", "The remaining notes are on the crystal's structure and ground state.", "The ground state's bands, in r²SCAN+rVV10, touch or overlap only slightly, and that functional can close a real gap."]}, "run_times": {"this_property": ["r²SCAN single point, 2 runs (8 atoms): 5 s (36 k-points) and 31 s (392 k-points) on 4 vCPUs.", "r²SCAN single point with band energies, 2 runs (8 atoms, 200 k-points): 12 s (bands at 100 k-points) and 21 s (bands at 301 k-points) on 16 vCPUs (AMD EPYC).", "r²SCAN single point with band energies, 2 runs (8 atoms, 200 k-points): 15 s (bands at 3 k-points) and 18 s (bands at 6 k-points) on 4 vCPUs (AMD EPYC).", "r²SCAN+SOC single point with band energies, 4 runs (8 atoms, 200 k-points): from 26 s (bands at 17 k-points) to 64 s (bands at 112 k-points) on 16 vCPUs (AMD EPYC), summing to 2.7 min.", "BoltzTraP2, band interpolation and Boltzmann transport (8 atoms, 8 bands, 191 irreducible k-points): 6 s on 4 vCPUs (AMD EPYC).", "BoltzTraP2, band interpolation and search for valleys (8 atoms, 8 bands, 191 irreducible k-points): 6 s on 4 vCPUs (AMD EPYC).", "Together these used 57 vCPU-minutes."]}}